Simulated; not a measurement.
{"material": "amorphous Ge₀.₆Al₀.₄O₁.₃₁N₀.₃₃ on Si", "family": "amorphous insulators on silicon, germanium and other cubic channels", "design": {"channel": "Si", "host": "Ge", "guest": "Al", "share": 0.4, "nitrogen": 0.2}, "what": "one periodic stack of amorphous Ge₀.₆Al₀.₄O₁.₃₁N₀.₃₃ and Si(001), with two interfaces", "formula": "Al20Ge30N20O76Si88", "method": "A stack is periodic, with two abrupt interfaces on Si(001), and has no native oxide, interlayer, hydrogen or fixed charge. The insulator has just enough extra anions to take the electrons of the faces' cut bonds. The insulator was melted and quenched between the faces by the learned potential PET-MAD, with every mass set to 25 u, under restraints that keep the channel whole, its back bonds free of anions, the anions apart and the film unpolarised. Then r²SCAN relaxed it for up to about eight steps at one k-point, with the channel's inner planes held, and lined up the two sides by the potentials at their atoms. The insulator's edges are medians over 6 cells of the glass alone, which PET-MAD quenched and r²SCAN relaxed. They are from PBE0 with 1/ε∞ of exact exchange, in one snapshot of PET-MAD's zero-point and 300 K vibrations. The channel's edges are HSE06's at r²SCAN's lattice, with the valence edge raised as spin–orbit coupling raises r²SCAN's. The code is our DFT code, but for the channel's lattice and spin–orbit shift and the glass's ε∞, which are VASP's.", "check_against_measurements": {"summary": "This method failed its check, against internal photoemission from one group on 12 channels and photoemission from seven groups on silicon. Between channels, a change in the insulator's conduction edge over the channel's valence edge was 0.68 eV off (root mean square), where 0.5 was allowed and predicting no change gives 0.70. A change of insulator was 0.69 eV off for electrons, against 0.64, and 0.87 for holes, against 0.92. Without silica, both were about twice as far off as predicting no change. Against internal photoemission, the conduction edges of insulators other than silica lay 0.5 eV too low on silicon, on average, and 0.5 eV too high on germanium. Barriers for holes were 0.7 eV too high on average, and Al₂O₃'s and HfO₂'s on silicon 0.9 to 2.3 eV too high. Nine of the alloy channels weren't compared, SiGe among them. The channel's gap, which the barrier for electrons subtracts, is unchecked, as are the density, the permittivity and the bonds.", "properties": {}}, "caveats": ["The potential feels no long-range field, and it sets where the ions near the interface end up, and so the interface's dipole. Melting eight pairs again in r²SCAN moved their mean barriers by up to 0.7 eV, and the standard errors leave that out.", "A stack has a gap if r²SCAN gives it over 0.3 eV at its one k-point. The others are averaged in, and the mean is unsound if they are the majority.", "By our own rule, a cell is partly crystallised if its cations' strongest Bragg peak is over half a perfect crystal's. Glassy ones have 0.15 to 0.4 of it, and some lie between.", "The hybrid's gaps of these glasses can miss those of real films by about 2 eV either way. Silica's is 9.9 eV against a measured 8.9 (Afanas'ev and Stesmans, 2000)."], "this_stack": {"electron_barrier_ev": 0.724, "hole_barrier_ev": 3.676, "r2scan_gap_at_one_k_point_ev": 0.341}, "mean_of_all_stacks": {"electron_barrier_ev": null, "hole_barrier_ev": null, "percent_with_a_gap": 20.0}, "partly_crystallised": false, "strongest_bragg_peak_of_the_cations": 0.23, "mean_atom_of_the_channel_faces": {"bonds_to_insulator_anions": 2.062, "bonds_to_insulator_cations": 0.125, "bonds_along_the_face": 0.0, "share_with_under_four_bonds": 0.0}, "largest_force_left_ev_angstrom": 0.069, "quench_ps": 14.7, "structure_from_learned_potential": {"lattice_angstrom": [[10.88, 0.0, 0.0], [0.0, 10.88, 0.0], [0.0, 0.0, 31.062]], "sites_fractional": [["Si", 0.992, 0.984, 0.4323], ["Si", 0.2811, 0.2837, 0.4382], ["Si", 0.0498, 0.5345, 0.4405], ["Si", 0.2477, 0.7656, 0.4404], ["Si", 0.4734, 0.9857, 0.449], ["Si", 0.7803, 0.2727, 0.4398], ["Si", 0.5006, 0.4822, 0.4376], ["Si", 0.7757, 0.7802, 0.4392], ["Si", 0.1335, 0.3814, 0.394], ["Si", 0.3831, 0.1281, 0.3975], ["Si", 0.1331, 0.8781, 0.3896], ["Si", 0.3866, 0.6374, 0.3986], ["Si", 0.6393, 0.3767, 0.3929], ["Si", 0.8796, 0.131, 0.3928], ["Si", 0.6221, 0.8856, 0.3993], ["Si", 0.8812, 0.6257, 0.3984], ["Si", 0.0062, 0.2549, 0.3506], ["Si", 0.2576, 0.009, 0.3505], ["Si", 0.0007, 0.7497, 0.3505], ["Si", 0.2595, 0.5099, 0.3518], ["Si", 0.5063, 0.2509, 0.3515], ["Si", 0.7481, 0.0046, 0.3519], ["Si", 0.507, 0.7565, 0.3523], ["Si", 0.7573, 0.5067, 0.3509], ["Si", 0.125, 0.125, 0.3065], ["Si", 0.375, 0.375, 0.3065], ["Si", 0.125, 0.625, 0.3065], ["Si", 0.375, 0.875, 0.3065], ["Si", 0.625, 0.125, 0.3065], ["Si", 0.875, 0.375, 0.3065], ["Si", 0.625, 0.625, 0.3065], ["Si", 0.875, 0.875, 0.3065], ["Si", 0.0, 0.0, 0.2627], ["Si", 0.25, 0.25, 0.2627], ["Si", 0.0, 0.5, 0.2627], ["Si", 0.25, 0.75, 0.2627], ["Si", 0.5, 0.0, 0.2627], ["Si", 0.75, 0.25, 0.2627], ["Si", 0.5, 0.5, 0.2627], ["Si", 0.75, 0.75, 0.2627], ["Si", 0.125, 0.375, 0.2189], ["Si", 0.375, 0.125, 0.2189], ["Si", 0.125, 0.875, 0.2189], ["Si", 0.375, 0.625, 0.2189], ["Si", 0.625, 0.375, 0.2189], ["Si", 0.875, 0.125, 0.2189], ["Si", 0.625, 0.875, 0.2189], ["Si", 0.875, 0.625, 0.2189], ["Si", 0.0, 0.25, 0.1751], ["Si", 0.25, 0.0, 0.1751], ["Si", 0.0, 0.75, 0.1751], ["Si", 0.25, 0.5, 0.1751], ["Si", 0.5, 0.25, 0.1751], ["Si", 0.75, 0.0, 0.1751], ["Si", 0.5, 0.75, 0.1751], ["Si", 0.75, 0.5, 0.1751], ["Si", 0.125, 0.125, 0.1313], ["Si", 0.375, 0.375, 0.1313], ["Si", 0.125, 0.625, 0.1313], ["Si", 0.375, 0.875, 0.1313], ["Si", 0.625, 0.125, 0.1313], ["Si", 0.875, 0.375, 0.1313], ["Si", 0.625, 0.625, 0.1313], ["Si", 0.875, 0.875, 0.1313], ["Si", 0.0038, 0.9981, 0.0866], ["Si", 0.2433, 0.2519, 0.0852], ["Si", 0.9936, 0.503, 0.0865], ["Si", 0.2375, 0.7599, 0.0881], ["Si", 0.4994, 0.0017, 0.0891], ["Si", 0.744, 0.2573, 0.0877], ["Si", 0.4951, 0.5019, 0.0884], ["Si", 0.7524, 0.7455, 0.0854], ["Si", 0.1171, 0.3829, 0.0412], ["Si", 0.3648, 0.1127, 0.0446], ["Si", 0.1158, 0.8744, 0.0372], ["Si", 0.3599, 0.6252, 0.05], ["Si", 0.6094, 0.3769, 0.0423], ["Si", 0.8818, 0.134, 0.0479], ["Si", 0.63, 0.8825, 0.0457], ["Si", 0.8613, 0.6106, 0.0378], ["Si", 0.9701, 0.2772, 0.9981], ["Si", 0.2783, 0.9709, 0.9935], ["Si", 0.9983, 0.7262, 0.995], ["Si", 0.225, 0.5315, 0.9995], ["Si", 0.5003, 0.2232, 0.0032], ["Si", 0.7389, 0.0334, 0.0053], ["Si", 0.4769, 0.7664, 0.0138], ["Si", 0.7393, 0.4631, 0.9891], ["N", 0.8037, 0.3388, 0.6507], ["Al", 0.589, 0.5959, 0.6016], ["O", 0.149, 0.6438, 0.4351], ["Al", 0.681, 0.4151, 0.8874], ["O", 0.4178, 0.8731, 0.672], ["N", 0.0031, 0.4868, 0.8046], ["Ge", 0.2906, 0.7793, 0.8107], ["Al", 0.5286, 0.4415, 0.5321], ["O", 0.2525, 0.5144, 0.7536], ["O", 0.9538, 0.0974, 0.608], ["O", 0.6965, 0.3685, 0.7898], ["O", 0.221, 0.728, 0.9132], ["N", 0.0128, 0.464, 0.7081], ["O", 0.227, 0.2484, 0.4841], ["N", 0.7835, 0.5748, 0.7405], ["N", 0.0036, 0.2321, 0.5344], ["N", 0.9014, 0.8718, 0.4548], ["O", 0.3723, 0.6781, 0.7037], ["O", 0.3017, 0.5143, 0.8543], ["Ge", 0.0625, 0.1947, 0.6297], ["O", 0.431, 0.2904, 0.7794], ["O", 0.9905, 0.2658, 0.8627], ["O", 0.8377, 0.9181, 0.8727], ["N", 0.2788, 0.0118, 0.9388], ["Ge", 0.6167, 0.977, 0.7893], ["O", 0.2629, 0.8383, 0.7564], ["O", 0.8096, 0.0538, 0.9578], ["O", 0.6902, 0.75, 0.9092], ["O", 0.6299, 0.1419, 0.9906], ["O", 0.9579, 0.2075, 0.7711], ["Ge", 0.6628, 0.5225, 0.7768], ["O", 0.7513, 0.9491, 0.7601], ["Ge", 0.303, 0.4001, 0.6146], ["Al", 0.5055, 0.7257, 0.6729], ["N", 0.6815, 0.2474, 0.8988], ["N", 0.9536, 0.7281, 0.5446], ["Ge", 0.2273, 0.8834, 0.9002], ["O", 0.2175, 0.9742, 0.6933], ["O", 0.2467, 0.2985, 0.7148], ["N", 0.6673, 0.4951, 0.9417], ["O", 0.606, 0.2272, 0.6399], ["O", 0.1118, 0.6264, 0.9907], ["O", 0.6352, 0.6103, 0.6605], ["Al", 0.9517, 0.5404, 0.8608], ["O", 0.1913, 0.7691, 0.4976], ["O", 0.0841, 0.4858, 0.8948], ["O", 0.7362, 0.7586, 0.4907], ["Ge", 0.1011, 0.6583, 0.529], ["Al", 0.0312, 0.7613, 0.8098], ["O", 0.7031, 0.1937, 0.4728], ["Al", 0.2749, 0.8216, 0.6974], ["N", 0.9496, 0.5896, 0.6286], ["O", 0.8522, 0.9798, 0.5392], ["O", 0.8186, 0.4726, 0.8715], ["O", 0.235, 0.2743, 0.9008], ["Ge", 0.4829, 0.9964, 0.6991], ["O", 0.5211, 0.0446, 0.4939], ["Al", 0.0155, 0.3058, 0.8088], ["O", 0.5303, 0.5094, 0.742], ["Al", 0.1808, 0.4452, 0.7064], ["Ge", 0.9374, 0.4353, 0.6553], ["O", 0.6284, 0.0104, 0.676], ["O", 0.3853, 0.3886, 0.4465], ["Ge", 0.7501, 0.9346, 0.7038], ["N", 0.9219, 0.772, 0.9529], ["N", 0.6236, 0.1284, 0.8136], ["Ge", 0.5933, 0.6374, 0.93], ["Ge", 0.5839, 0.1386, 0.8712], ["N", 0.3524, 0.8881, 0.4623], ["Ge", 0.7393, 0.6802, 0.6974], ["O", 0.0742, 0.9282, 0.8957], ["O", 0.5529, 0.6836, 0.9811], ["O", 0.2828, 0.4984, 0.9535], ["O", 0.1284, 0.7517, 0.6753], ["O", 0.863, 0.4594, 0.5553], ["Al", 0.1321, 0.1424, 0.5079], ["O", 0.6174, 0.7852, 0.7116], ["Ge", 0.9469, 0.8304, 0.9016], ["Al", 0.2418, 0.5695, 0.9049], ["O", 0.4141, 0.3929, 0.6565], ["N", 0.0582, 0.5142, 0.4972], ["O", 0.6051, 0.0021, 0.9012], ["Ge", 0.1147, 0.6325, 0.6309], ["Ge", 0.229, 0.137, 0.6921], ["O", 0.8771, 0.3674, 0.4645], ["Ge", 0.8643, 0.6151, 0.576], ["O", 0.6093, 0.2444, 0.7202], ["O", 0.0423, 0.245, 0.9531], ["Ge", 0.7559, 0.2051, 0.9458], ["N", 0.7287, 0.1956, 0.5613], ["Al", 0.7269, 0.2098, 0.6803], ["O", 0.5358, 0.4218, 0.8616], ["Al", 0.9594, 0.1109, 0.7286], ["Ge", 0.5851, 0.258, 0.7788], ["Ge", 0.0825, 0.3158, 0.9036], ["O", 0.3795, 0.8598, 0.9918], ["O", 0.4555, 0.5669, 0.557], ["O", 0.1668, 0.6718, 0.8165], ["O", 0.4288, 0.2406, 0.9578], ["Ge", 0.7053, 0.3112, 0.6017], ["O", 0.5026, 0.2878, 0.5301], ["Ge", 0.2945, 0.9068, 0.5172], ["Al", 0.4929, 0.2723, 0.6775], ["O", 0.405, 0.1362, 0.6887], ["Al", 0.3635, 0.6886, 0.5753], ["O", 0.8256, 0.0912, 0.6975], ["O", 0.5696, 0.5061, 0.4825], ["O", 0.6315, 0.6052, 0.8224], ["O", 0.424, 0.1518, 0.8725], ["Al", 0.2797, 0.2556, 0.7711], ["N", 0.8287, 0.3302, 0.9771], ["O", 0.9929, 0.7101, 0.7555], ["O", 0.0623, 0.0539, 0.4695], ["N", 0.8441, 0.8079, 0.6836], ["O", 0.6221, 0.4405, 0.5842], ["O", 0.3773, 0.8361, 0.5566], ["O", 0.4867, 0.9808, 0.7549], ["Al", 0.6033, 0.1734, 0.5161], ["O", 0.9581, 0.7074, 0.858], ["O", 0.0122, 0.9551, 0.7319], ["O", 0.2238, 0.1099, 0.7576], ["O", 0.1803, 0.3326, 0.8052], ["N", 0.193, 0.6506, 0.5796], ["Ge", 0.3979, 0.5954, 0.7512], ["O", 0.4642, 0.6453, 0.8959], ["O", 0.213, 0.518, 0.6558], ["O", 0.2243, 0.1773, 0.6338], ["Al", 0.9968, 0.808, 0.7081], ["Al", 0.1554, 0.9652, 0.7621], ["O", 0.0578, 0.1672, 0.6876], ["O", 0.6077, 0.8631, 0.8279], ["Ge", 0.9561, 0.3856, 0.5155], ["Ge", 0.9454, 0.544, 0.7531], ["O", 0.2143, 0.0305, 0.537], ["Ge", 0.3359, 0.1628, 0.9191], ["O", 0.7187, 0.6724, 0.5814], ["O", 0.0511, 0.354, 0.6244], ["Ge", 0.4738, 0.5646, 0.8459], ["Ge", 0.8669, 0.8416, 0.5121], ["O", 0.0947, 0.9042, 0.8091], ["O", 0.4599, 0.6879, 0.621], ["Ge", 0.6833, 0.8791, 0.8776], ["Al", 0.1883, 0.5012, 0.8104], ["O", 0.3178, 0.8861, 0.8518], ["Ge", 0.8809, 0.1316, 0.5567], ["N", 0.4161, 0.6739, 0.8012]]}, "structure_after_r2scan": {"lattice_angstrom": [[10.88, 0.0, 0.0], [0.0, 10.88, 0.0], [0.0, 0.0, 31.062]], "sites_fractional": [["Si", 0.9933, 0.9775, 0.4328], ["Si", 0.2793, 0.2791, 0.4381], ["Si", 0.0491, 0.53, 0.4395], ["Si", 0.2452, 0.7617, 0.441], ["Si", 0.4716, 0.9787, 0.4484], ["Si", 0.7779, 0.2647, 0.4396], ["Si", 0.4986, 0.4773, 0.4375], ["Si", 0.7743, 0.7747, 0.4388], ["Si", 0.1325, 0.3769, 0.3937], ["Si", 0.382, 0.124, 0.3978], ["Si", 0.1322, 0.8743, 0.3886], ["Si", 0.3852, 0.6325, 0.3974], ["Si", 0.6383, 0.3722, 0.3926], ["Si", 0.8809, 0.1266, 0.3929], ["Si", 0.6208, 0.8812, 0.3991], ["Si", 0.88, 0.6216, 0.3981], ["Si", 0.0045, 0.2528, 0.3505], ["Si", 0.2566, 0.0071, 0.3505], ["Si", 0.9987, 0.747, 0.3506], ["Si", 0.2574, 0.507, 0.3519], ["Si", 0.504, 0.2482, 0.3518], ["Si", 0.7474, 0.0024, 0.3523], ["Si", 0.5049, 0.7544, 0.352], ["Si", 0.7556, 0.5039, 0.3509], ["Si", 0.125, 0.125, 0.3065], ["Si", 0.375, 0.375, 0.3065], ["Si", 0.125, 0.625, 0.3065], ["Si", 0.375, 0.875, 0.3065], ["Si", 0.625, 0.125, 0.3065], ["Si", 0.875, 0.375, 0.3065], ["Si", 0.625, 0.625, 0.3065], ["Si", 0.875, 0.875, 0.3065], ["Si", 0.0, 0.0, 0.2627], ["Si", 0.25, 0.25, 0.2627], ["Si", 0.0, 0.5, 0.2627], ["Si", 0.25, 0.75, 0.2627], ["Si", 0.5, 0.0, 0.2627], ["Si", 0.75, 0.25, 0.2627], ["Si", 0.5, 0.5, 0.2627], ["Si", 0.75, 0.75, 0.2627], ["Si", 0.125, 0.375, 0.2189], ["Si", 0.375, 0.125, 0.2189], ["Si", 0.125, 0.875, 0.2189], ["Si", 0.375, 0.625, 0.2189], ["Si", 0.625, 0.375, 0.2189], ["Si", 0.875, 0.125, 0.2189], ["Si", 0.625, 0.875, 0.2189], ["Si", 0.875, 0.625, 0.2189], ["Si", 0.0, 0.25, 0.1751], ["Si", 0.25, 0.0, 0.1751], ["Si", 0.0, 0.75, 0.1751], ["Si", 0.25, 0.5, 0.1751], ["Si", 0.5, 0.25, 0.1751], ["Si", 0.75, 0.0, 0.1751], ["Si", 0.5, 0.75, 0.1751], ["Si", 0.75, 0.5, 0.1751], ["Si", 0.125, 0.125, 0.1313], ["Si", 0.375, 0.375, 0.1313], ["Si", 0.125, 0.625, 0.1313], ["Si", 0.375, 0.875, 0.1313], ["Si", 0.625, 0.125, 0.1313], ["Si", 0.875, 0.375, 0.1313], ["Si", 0.625, 0.625, 0.1313], ["Si", 0.875, 0.875, 0.1313], ["Si", 0.0053, 0.9964, 0.0868], ["Si", 0.2435, 0.2508, 0.0854], ["Si", 0.9931, 0.5031, 0.0865], ["Si", 0.242, 0.7559, 0.0871], ["Si", 0.499, 0.0017, 0.0896], ["Si", 0.7455, 0.2552, 0.0876], ["Si", 0.4961, 0.5003, 0.0881], ["Si", 0.7532, 0.7439, 0.0859], ["Si", 0.1161, 0.3804, 0.0414], ["Si", 0.3627, 0.1096, 0.0446], ["Si", 0.1156, 0.8702, 0.0372], ["Si", 0.3643, 0.6209, 0.0473], ["Si", 0.6088, 0.3727, 0.0423], ["Si", 0.8818, 0.1298, 0.0477], ["Si", 0.6276, 0.8795, 0.0471], ["Si", 0.8604, 0.6089, 0.0372], ["Si", 0.9696, 0.2731, 0.9986], ["Si", 0.2774, 0.9646, 0.9944], ["Si", 0.9994, 0.7225, 0.9952], ["Si", 0.223, 0.527, 0.9992], ["Si", 0.4991, 0.2184, 0.0038], ["Si", 0.7379, 0.0271, 0.006], ["Si", 0.481, 0.7648, 0.0118], ["Si", 0.7385, 0.4574, 0.9899], ["N", 0.803, 0.3249, 0.6501], ["Al", 0.5881, 0.5839, 0.601], ["O", 0.1465, 0.6415, 0.434], ["Al", 0.6781, 0.4042, 0.8887], ["O", 0.417, 0.8591, 0.6711], ["N", 0.9996, 0.473, 0.8045], ["Ge", 0.2824, 0.7715, 0.8111], ["Al", 0.5294, 0.4311, 0.5315], ["O", 0.2513, 0.5014, 0.7536], ["O", 0.9544, 0.0842, 0.6065], ["O", 0.6958, 0.3558, 0.7876], ["O", 0.2204, 0.7182, 0.9119], ["N", 0.0123, 0.4524, 0.7074], ["O", 0.225, 0.2424, 0.4838], ["N", 0.7817, 0.5598, 0.7393], ["N", 0.0011, 0.2214, 0.5323], ["N", 0.8994, 0.8665, 0.4539], ["O", 0.3715, 0.6613, 0.7024], ["O", 0.3017, 0.5025, 0.8545], ["Ge", 0.0614, 0.1785, 0.6304], ["O", 0.4298, 0.2791, 0.7778], ["O", 0.9917, 0.2522, 0.8629], ["O", 0.841, 0.9082, 0.8705], ["N", 0.2747, 0.0048, 0.9392], ["Ge", 0.6166, 0.966, 0.7888], ["O", 0.2693, 0.821, 0.7543], ["O", 0.8072, 0.0457, 0.9581], ["O", 0.6999, 0.7244, 0.9007], ["O", 0.6293, 0.1372, 0.9906], ["O", 0.9553, 0.1961, 0.7706], ["Ge", 0.6595, 0.5096, 0.7756], ["O", 0.7502, 0.9415, 0.7584], ["Ge", 0.3025, 0.3843, 0.614], ["Al", 0.5047, 0.7106, 0.6724], ["N", 0.6811, 0.2357, 0.8991], ["N", 0.953, 0.7171, 0.5435], ["Ge", 0.2297, 0.875, 0.9005], ["O", 0.2167, 0.9594, 0.6952], ["O", 0.2451, 0.2863, 0.7143], ["N", 0.6621, 0.4869, 0.9427], ["O", 0.6043, 0.2161, 0.6397], ["O", 0.1124, 0.623, 0.9886], ["O", 0.635, 0.5971, 0.6595], ["Al", 0.9479, 0.5289, 0.861], ["O", 0.1907, 0.761, 0.4975], ["O", 0.0828, 0.4744, 0.8936], ["O", 0.7354, 0.7515, 0.4901], ["Ge", 0.1009, 0.6479, 0.5282], ["Al", 0.0313, 0.7468, 0.8094], ["O", 0.7025, 0.1813, 0.4719], ["Al", 0.2761, 0.8051, 0.6964], ["N", 0.95, 0.5749, 0.6272], ["O", 0.8493, 0.9701, 0.5387], ["O", 0.8152, 0.4596, 0.8711], ["O", 0.2351, 0.2629, 0.8995], ["Ge", 0.4828, 0.9822, 0.698], ["O", 0.5184, 0.0335, 0.494], ["Al", 0.0122, 0.293, 0.8091], ["O", 0.5267, 0.4986, 0.741], ["Al", 0.1809, 0.4337, 0.7062], ["Ge", 0.9374, 0.4213, 0.6549], ["O", 0.6277, 0.998, 0.6744], ["O", 0.3822, 0.3855, 0.4459], ["Ge", 0.7488, 0.9217, 0.7024], ["N", 0.9227, 0.7642, 0.952], ["N", 0.6212, 0.116, 0.8137], ["Ge", 0.5967, 0.6314, 0.929], ["Ge", 0.5854, 0.1244, 0.8722], ["N", 0.3498, 0.8806, 0.4616], ["Ge", 0.739, 0.6667, 0.6967], ["O", 0.0768, 0.9164, 0.8914], ["O", 0.5718, 0.711, 0.9759], ["O", 0.28, 0.4884, 0.9533], ["O", 0.1275, 0.7384, 0.6745], ["O", 0.8632, 0.4488, 0.5541], ["Al", 0.1341, 0.1338, 0.5081], ["O", 0.6166, 0.7719, 0.7103], ["Ge", 0.9488, 0.8215, 0.901], ["Al", 0.2408, 0.5594, 0.9049], ["O", 0.4121, 0.3779, 0.6562], ["N", 0.0595, 0.5049, 0.4958], ["O", 0.6069, 0.9838, 0.8999], ["Ge", 0.114, 0.6191, 0.6302], ["Ge", 0.2286, 0.1241, 0.6925], ["O", 0.8724, 0.3613, 0.4644], ["Ge", 0.864, 0.6037, 0.5751], ["O", 0.6083, 0.2281, 0.72], ["O", 0.0432, 0.2384, 0.9537], ["Ge", 0.7547, 0.1981, 0.9472], ["N", 0.728, 0.1851, 0.5606], ["Al", 0.7252, 0.1951, 0.6797], ["O", 0.5372, 0.4131, 0.8602], ["Al", 0.9567, 0.0957, 0.7293], ["Ge", 0.5836, 0.2447, 0.7789], ["Ge", 0.0828, 0.3051, 0.9039], ["O", 0.3785, 0.8543, 0.9906], ["O", 0.454, 0.554, 0.5566], ["O", 0.1642, 0.6553, 0.8159], ["O", 0.4291, 0.2346, 0.9576], ["Ge", 0.7037, 0.2988, 0.6016], ["O", 0.5031, 0.2781, 0.5281], ["Ge", 0.2972, 0.9001, 0.5173], ["Al", 0.4917, 0.2585, 0.6779], ["O", 0.4037, 0.1216, 0.6877], ["Al", 0.3633, 0.6771, 0.5746], ["O", 0.8266, 0.0771, 0.6958], ["O", 0.5685, 0.4996, 0.4822], ["O", 0.6288, 0.5966, 0.8199], ["O", 0.4257, 0.1385, 0.8736], ["Al", 0.278, 0.2447, 0.7709], ["N", 0.8293, 0.3262, 0.9768], ["O", 0.9907, 0.6966, 0.755], ["O", 0.0688, 0.0391, 0.4704], ["N", 0.8434, 0.7944, 0.6831], ["O", 0.6215, 0.4286, 0.5838], ["O", 0.38, 0.8238, 0.5553], ["O", 0.4878, 0.9698, 0.7537], ["Al", 0.6029, 0.162, 0.5153], ["O", 0.9558, 0.6957, 0.8568], ["O", 0.0114, 0.9406, 0.7331], ["O", 0.2239, 0.0985, 0.757], ["O", 0.1774, 0.3205, 0.8047], ["N", 0.1924, 0.6392, 0.5789], ["Ge", 0.3956, 0.5859, 0.7518], ["O", 0.4649, 0.6366, 0.8959], ["O", 0.2115, 0.5047, 0.655], ["O", 0.2226, 0.1591, 0.6341], ["Al", 0.9956, 0.7947, 0.7078], ["Al", 0.1634, 0.9496, 0.7581], ["O", 0.0564, 0.1505, 0.688], ["O", 0.6114, 0.8487, 0.8257], ["Ge", 0.9566, 0.3763, 0.5142], ["Ge", 0.9434, 0.5298, 0.753], ["O", 0.2184, 0.0237, 0.5377], ["Ge", 0.3362, 0.1539, 0.9199], ["O", 0.718, 0.6597, 0.5805], ["O", 0.0508, 0.3375, 0.6246], ["Ge", 0.4727, 0.5567, 0.8459], ["Ge", 0.8674, 0.8325, 0.5114], ["O", 0.1145, 0.8813, 0.8065], ["O", 0.46, 0.6765, 0.6201], ["Ge", 0.6877, 0.8638, 0.8755], ["Al", 0.1877, 0.4882, 0.8111], ["O", 0.3226, 0.8746, 0.8526], ["Ge", 0.8803, 0.1219, 0.5558], ["N", 0.4102, 0.6642, 0.8017]]}, "definitions": "The barrier for holes is the channel's valence edge less the insulator's, and that for electrons is the insulator's conduction edge less the channel's. By our own rule, the glass's valence edge passes over one filled level for every 20 anions, which in oxides usually puts it 0.2 to 0.7 eV under the highest, and with nitrogen can put it further. Its conduction edge passes over up to as many empty levels that are spread over fewer than ten atoms.", "notes_on_the_results": {"why_null": "Most of this design's stacks have no gap, so charge can cross their interfaces and pin the line-up. The mean barriers are left null, as are those of each stack with no gap."}, "run_times": ["r²SCAN and HSE06 on the channel's crystal in our DFT code (8 atoms): 26 s on 16 vCPUs (Intel Xeon).", "melt, quench and vibrations of the glass with PET-MAD, 6 runs (119 atoms): 2,184 to 2,567 s each on 4 vCPUs (AMD EPYC).", "r²SCAN relaxation of the glass in our DFT code, 6 runs (119 atoms): 237 to 521 s each on 16 vCPUs (Intel Xeon).", "levels of the glass in our DFT code, once with HSE06 and twice with dielectric-dependent PBE0, 6 runs (119 atoms): 256 to 928 s each on 16 vCPUs (AMD EPYC, Intel Xeon).", "melt and quench of the insulator on the channel with PET-MAD, 10 runs (234 atoms): 526 to 2,603 s each on 16 vCPUs (AMD EPYC, Intel Xeon).", "r²SCAN relaxation of the stack in our DFT code, 10 runs (234 atoms): 200 to 549 s each on 16 vCPUs (AMD EPYC, Intel Xeon)."]}